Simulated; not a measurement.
{"formula": "BaPtBi", "space_group": "P-6m2", "property": "electric field gradients and quadrupole couplings", "method": {"name": "r²SCAN+rVV10", "program": "dft", "known_error": "These runs use's own PAW data, which differ from the ground state's."}, "notes": ["Spin–orbit coupling is left out, which can move the gradients at and beside Pt and Bi. In our tests it moved some heavy elements' by next to nothing, and Bi's in Bi₂Se₃ by over half.", "We haven't compared a gradient at Pt with measurement, so the known error doesn't cover it."], "caution": "Some of these results are doubtful; see the notes after them.", "values": {"sites": {"Ba": {"Vzz_1e21_V_per_m2": -4.5, "asymmetry": 0.0, "isotope": "137Ba", "quadrupole_coupling_size_MHz": 25.7, "highest_NQR_line_MHz": 12.8}, "Pt": {"Vzz_1e21_V_per_m2": 20.6, "asymmetry": 0.0}, "Bi": {"Vzz_1e21_V_per_m2": -26.1, "asymmetry": 0.0, "Vzz_axis": "along c", "isotope": "209Bi", "quadrupole_coupling_size_MHz": 267, "highest_NQR_line_MHz": 44.4}}}, "structure": {"cell": {"a": 4.713, "c": 4.791}, "sites": [["Ba", "1a", 0, 0, 0], ["Pt", "1d", "1/3", "2/3", 0.5], ["Bi", "1f", "2/3", "1/3", 0.5]], "relaxed_in": "r²SCAN+rVV10", "starting_structure": "a calculated one, made by putting other elements into a structure from the Materials Project or the Crystallography Open Database and relaxing it with the learned potential PET-OMat"}, "ground_state": {"method": "r²SCAN+rVV10", "program": "dft", "energy_above_hull_meV_per_atom": 10, "magnetic_order": "none"}, "notes_on_the_results": {"notes": ["The gradients are for atoms at rest. Vzz is the tensor's principal value of largest size. A coupling is the size of eQVzz/h, for the isotope's tabulated quadrupole moment Q (Stone, IAEA, INDC(NDS)-0833, 2021, and for Bi arXiv:2503.19488).", "By Löwdin's projections in the DFT code, Bi's p orbital along the axis of Vzz holds 1.28 electrons, and the two across it 1.12 each on average. These counts move charge from anions to cations, so they compare only between sites with like neighbours, and to about 0.03 electron. In our tests an imbalance of under 0.2 electron followed the gradient poorly.", "The gradient at Pt is what is left of large parts that cancel.", "At Ba and Pt, a coarser mesh of k-points may change the gradient by up to a quarter, or by 0.04 × 10²¹ V/m² where it is small."]}, "run_times": {"this_property": ["r²SCAN+rVV10 single point with electric field gradients (3 atoms, 13,248 k-points): 53 s on 4 vCPUs (Intel Xeon).", "r²SCAN+rVV10 single point with electric field gradients on a coarser k-mesh as a check (3 atoms, 17×17×17 k-mesh): 46 s on 4 vCPUs (Intel Xeon).", "r²SCAN+rVV10 single point (3 atoms, 14×14×14 k-mesh): 17 s on 4 vCPUs (AMD EPYC).", "Together these used 7.7 vCPU-minutes."]}}